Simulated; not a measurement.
{"series": "Core levels after adsorption of Hf(OMe)4 on hydroxylated amorphous oxides", "what_changes": "the oxide", "about": "These values are gathered from the members' own records, and the series may have further members that aren't given here. A pair of members is compared in the methods that have both. The methods disagree on it if two put it in opposite orders, each by more than any stated margin, and it's otherwise too close to tell if one is within that margin. Signs are counted likewise. A percentage is null where the mean size is within the margin. Agreement between methods doesn't show that they're right.", "quantities": [{"quantity": "Hf 4f7/2 binding energy from the clean face's vacuum level, in eV", "methods_and_checks": ["Plane-wave PAW DFT in VASP 6.6.1, as the difference of total energies with and without a core hole, corrected on a surface for the hole's periodic images. Each functional takes the same structure, which r²SCAN+rVV10 in our DFT code relaxed, mostly from a learned potential's proposal. Each element's binding energies are tied to one measured line, so the functionals' agreement on their size shows little, and it's their changes between members that test them. The runs have a frozen core, and on our test molecules r²SCAN's 2p shifts of Al, Si, P and S were on average 6 to 7% larger than all-electron PySCF's, by up to 0.6 eV, and some metals' were off by as large a share or more. A small shift whose initial- and final-state parts nearly cancel can be off by a larger one. A member with unlike atoms of an element gives the sort that its note names. Unless the quantity names an element, that atom can be of another element from one member to the next, as the one that binds comes first. Outside metals each face has its own zero, its vacuum level, so a change of binding energy between faces includes that of their potentials, and spectra wouldn't show it as it stands. Members can differ in their site and coverage, and their own records have the known errors."], "members": [{"member": "amorphous Al₂O₃ with 7.2 OH per nm²", "note": "4f7/2 of Hf in Hf(OMe)4, bonded to 4 O, and to 3 O of the surface; its own record has a doubt; its sort is unchecked against measurements", "r²SCAN": 21.7, "HSE06": 21.76, "PBEsol": 21.27}, {"member": "amorphous SiO₂ with 4.1 OH per nm²", "note": "4f7/2 of Hf in Hf(OMe)4, bonded to 4 O, and to O of the surface; its own record has a doubt; its sort is unchecked against measurements", "r²SCAN": 21.99, "HSE06": 22.02, "PBEsol": 21.61}, {"member": "amorphous HfO₂ with 6.7 OH per nm²", "note": "4f7/2 of Hf in Hf(OMe)4, bonded to 4 O, and to 3 O of the surface; its sort is unchecked against measurements", "r²SCAN": 21.28, "HSE06": 21.32, "PBEsol": 20.87}], "agreement": {"margin": 0.1, "all methods": {"on_each_member's_sign": {"agree": 3, "disagree": 0}, "on_each_pair's_order": {"agree": 3, "disagree": 0}}, "HSE06 against r²SCAN": {"on_each_member's_sign": {"agree": 3, "disagree": 0}, "on_each_pair's_order": {"agree": 3, "disagree": 0}, "mean_difference": 0.0433, "mean_absolute_difference_as_percent_of_the_mean_size": 0.2, "mean_absolute_difference_in_changes_between_members_as_percent_of_their_mean_size": 4.2}, "PBEsol against r²SCAN": {"on_each_member's_sign": {"agree": 3, "disagree": 0}, "on_each_pair's_order": {"agree": 3, "disagree": 0}, "mean_difference": -0.407, "mean_absolute_difference_as_percent_of_the_mean_size": 1.9, "mean_absolute_difference_in_changes_between_members_as_percent_of_their_mean_size": 7.0}}}, {"quantity": "shift from free Hf(OMe)4's Hf bonded to 4 O, in eV", "methods_and_checks": ["Plane-wave PAW DFT in VASP 6.6.1, as the difference of total energies with and without a core hole, corrected on a surface for the hole's periodic images. Each functional takes the same structure, which r²SCAN+rVV10 in our DFT code relaxed, mostly from a learned potential's proposal. Each element's binding energies are tied to one measured line, so the functionals' agreement on their size shows little, and it's their changes between members that test them. The runs have a frozen core, and on our test molecules r²SCAN's 2p shifts of Al, Si, P and S were on average 6 to 7% larger than all-electron PySCF's, by up to 0.6 eV, and some metals' were off by as large a share or more. A small shift whose initial- and final-state parts nearly cancel can be off by a larger one. A member with unlike atoms of an element gives the sort that its note names. Unless the quantity names an element, that atom can be of another element from one member to the next, as the one that binds comes first. Outside metals each face has its own zero, its vacuum level, so a change of binding energy between faces includes that of their potentials, and spectra wouldn't show it as it stands. Members can differ in their site and coverage, and their own records have the known errors."], "members": [{"member": "amorphous Al₂O₃ with 7.2 OH per nm²", "note": "4f7/2 of Hf in Hf(OMe)4, bonded to 4 O, and to 3 O of the surface; counted from free Hf(OMe)4's Hf bonded to 4 O; its own record has a doubt; its sort is unchecked against measurements", "r²SCAN": 0.17, "HSE06": 0.21, "PBEsol": 0.07}, {"member": "amorphous SiO₂ with 4.1 OH per nm²", "note": "4f7/2 of Hf in Hf(OMe)4, bonded to 4 O, and to O of the surface; counted from free Hf(OMe)4's Hf bonded to 4 O; its own record has a doubt; its sort is unchecked against measurements", "r²SCAN": 0.46, "HSE06": 0.48, "PBEsol": 0.41}, {"member": "amorphous HfO₂ with 6.7 OH per nm²", "note": "4f7/2 of Hf in Hf(OMe)4, bonded to 4 O, and to 3 O of the surface; counted from free Hf(OMe)4's Hf bonded to 4 O; its sort is unchecked against measurements", "r²SCAN": -0.25, "HSE06": -0.23, "PBEsol": -0.33}], "agreement": {"margin": 0.1, "all methods": {"on_each_member's_sign": {"agree": 2, "disagree": 0, "too_close_to_tell": 1}, "on_each_pair's_order": {"agree": 3, "disagree": 0}}, "HSE06 against r²SCAN": {"on_each_member's_sign": {"agree": 3, "disagree": 0}, "on_each_pair's_order": {"agree": 3, "disagree": 0}, "mean_difference": 0.0267, "mean_absolute_difference_as_percent_of_the_mean_size": 9.1, "mean_absolute_difference_in_changes_between_members_as_percent_of_their_mean_size": 2.8}, "PBEsol against r²SCAN": {"on_each_member's_sign": {"agree": 2, "disagree": 0, "too_close_to_tell": 1}, "on_each_pair's_order": {"agree": 3, "disagree": 0}, "mean_difference": -0.0767, "mean_absolute_difference_as_percent_of_the_mean_size": 26.1, "mean_absolute_difference_in_changes_between_members_as_percent_of_their_mean_size": 7.0}}}, {"quantity": "O 1s binding energy from the clean face's vacuum level, in eV", "methods_and_checks": ["Plane-wave PAW DFT in VASP 6.6.1, as the difference of total energies with and without a core hole, corrected on a surface for the hole's periodic images. Each functional takes the same structure, which r²SCAN+rVV10 in our DFT code relaxed, mostly from a learned potential's proposal. Each element's binding energies are tied to one measured line, so the functionals' agreement on their size shows little, and it's their changes between members that test them. The runs have a frozen core, and on our test molecules r²SCAN's 2p shifts of Al, Si, P and S were on average 6 to 7% larger than all-electron PySCF's, by up to 0.6 eV, and some metals' were off by as large a share or more. A small shift whose initial- and final-state parts nearly cancel can be off by a larger one. A member with unlike atoms of an element gives the sort that its note names. Unless the quantity names an element, that atom can be of another element from one member to the next, as the one that binds comes first. Outside metals each face has its own zero, its vacuum level, so a change of binding energy between faces includes that of their potentials, and spectra wouldn't show it as it stands. Members can differ in their site and coverage, and their own records have the known errors."], "members": [{"member": "amorphous Al₂O₃ with 7.2 OH per nm²", "note": "1s of O in Hf(OMe)4, bonded to C and Hf, and to Al of the surface; the mean of 1 at 536.57 and 1 at 537.10 in r²SCAN; its own record has a doubt; its sort is unchecked against measurements", "r²SCAN": 536.83, "HSE06": 536.84, "PBEsol": 536.9}, {"member": "amorphous SiO₂ with 4.1 OH per nm²", "note": "1s of O in Hf(OMe)4, bonded to C and Hf, and to Si of the surface; its own record has a doubt; its sort is unchecked against measurements", "r²SCAN": 538.02, "HSE06": 538.04, "PBEsol": 538.09}, {"member": "amorphous HfO₂ with 6.7 OH per nm²", "note": "1s of O in Hf(OMe)4, bonded to C and Hf, and to Hf of the surface; its sort is unchecked against measurements", "r²SCAN": 535.82, "HSE06": 535.81, "PBEsol": 535.96}], "agreement": {"margin": 0.1, "all methods": {"on_each_member's_sign": {"agree": 3, "disagree": 0}, "on_each_pair's_order": {"agree": 3, "disagree": 0}}, "HSE06 against r²SCAN": {"on_each_member's_sign": {"agree": 3, "disagree": 0}, "on_each_pair's_order": {"agree": 3, "disagree": 0}, "mean_difference": 0.00667, "mean_absolute_difference_as_percent_of_the_mean_size": 0.0, "mean_absolute_difference_in_changes_between_members_as_percent_of_their_mean_size": 1.4}, "PBEsol against r²SCAN": {"on_each_member's_sign": {"agree": 3, "disagree": 0}, "on_each_pair's_order": {"agree": 3, "disagree": 0}, "mean_difference": 0.0933, "mean_absolute_difference_as_percent_of_the_mean_size": 0.0, "mean_absolute_difference_in_changes_between_members_as_percent_of_their_mean_size": 3.2}}}, {"quantity": "shift from free Hf(OMe)4's O bonded to C and Hf, in eV", "methods_and_checks": ["Plane-wave PAW DFT in VASP 6.6.1, as the difference of total energies with and without a core hole, corrected on a surface for the hole's periodic images. Each functional takes the same structure, which r²SCAN+rVV10 in our DFT code relaxed, mostly from a learned potential's proposal. Each element's binding energies are tied to one measured line, so the functionals' agreement on their size shows little, and it's their changes between members that test them. The runs have a frozen core, and on our test molecules r²SCAN's 2p shifts of Al, Si, P and S were on average 6 to 7% larger than all-electron PySCF's, by up to 0.6 eV, and some metals' were off by as large a share or more. A small shift whose initial- and final-state parts nearly cancel can be off by a larger one. A member with unlike atoms of an element gives the sort that its note names. Unless the quantity names an element, that atom can be of another element from one member to the next, as the one that binds comes first. Outside metals each face has its own zero, its vacuum level, so a change of binding energy between faces includes that of their potentials, and spectra wouldn't show it as it stands. Members can differ in their site and coverage, and their own records have the known errors."], "members": [{"member": "amorphous Al₂O₃ with 7.2 OH per nm²", "note": "1s of O in Hf(OMe)4, bonded to C and Hf, and to Al of the surface; the mean of 1 at -0.32 and 1 at 0.21 in r²SCAN; counted from free Hf(OMe)4's O bonded to C and Hf; its own record has a doubt; its sort is unchecked against measurements", "r²SCAN": -0.05, "HSE06": -0.03, "PBEsol": -0.11}, {"member": "amorphous SiO₂ with 4.1 OH per nm²", "note": "1s of O in Hf(OMe)4, bonded to C and Hf, and to Si of the surface; counted from free Hf(OMe)4's O bonded to C and Hf; its own record has a doubt; its sort is unchecked against measurements", "r²SCAN": 1.13, "HSE06": 1.17, "PBEsol": 1.09}, {"member": "amorphous HfO₂ with 6.7 OH per nm²", "note": "1s of O in Hf(OMe)4, bonded to C and Hf, and to Hf of the surface; counted from free Hf(OMe)4's O bonded to C and Hf; its sort is unchecked against measurements", "r²SCAN": -1.07, "HSE06": -1.06, "PBEsol": -1.05}], "agreement": {"margin": 0.1, "all methods": {"on_each_member's_sign": {"agree": 2, "disagree": 0, "too_close_to_tell": 1}, "on_each_pair's_order": {"agree": 3, "disagree": 0}}, "HSE06 against r²SCAN": {"on_each_member's_sign": {"agree": 2, "disagree": 0, "too_close_to_tell": 1}, "on_each_pair's_order": {"agree": 3, "disagree": 0}, "mean_difference": 0.0233, "mean_absolute_difference_as_percent_of_the_mean_size": 3.1, "mean_absolute_difference_in_changes_between_members_as_percent_of_their_mean_size": 1.4}, "PBEsol against r²SCAN": {"on_each_member's_sign": {"agree": 2, "disagree": 0, "too_close_to_tell": 1}, "on_each_pair's_order": {"agree": 3, "disagree": 0}, "mean_difference": -0.0267, "mean_absolute_difference_as_percent_of_the_mean_size": 5.3, "mean_absolute_difference_in_changes_between_members_as_percent_of_their_mean_size": 3.6}}}, {"quantity": "C 1s binding energy from the clean face's vacuum level, in eV", "methods_and_checks": ["Plane-wave PAW DFT in VASP 6.6.1, as the difference of total energies with and without a core hole, corrected on a surface for the hole's periodic images. Each functional takes the same structure, which r²SCAN+rVV10 in our DFT code relaxed, mostly from a learned potential's proposal. Each element's binding energies are tied to one measured line, so the functionals' agreement on their size shows little, and it's their changes between members that test them. The runs have a frozen core, and on our test molecules r²SCAN's 2p shifts of Al, Si, P and S were on average 6 to 7% larger than all-electron PySCF's, by up to 0.6 eV, and some metals' were off by as large a share or more. A small shift whose initial- and final-state parts nearly cancel can be off by a larger one. A member with unlike atoms of an element gives the sort that its note names. Unless the quantity names an element, that atom can be of another element from one member to the next, as the one that binds comes first. Outside metals each face has its own zero, its vacuum level, so a change of binding energy between faces includes that of their potentials, and spectra wouldn't show it as it stands. Members can differ in their site and coverage, and their own records have the known errors."], "members": [{"member": "amorphous Al₂O₃ with 7.2 OH per nm²", "note": "1s of C in Hf(OMe)4, bonded to 3 H and O; its own record has a doubt; its sort is unchecked against measurements", "r²SCAN": 291.34, "HSE06": 291.37, "PBEsol": 291.27}, {"member": "amorphous SiO₂ with 4.1 OH per nm²", "note": "1s of C in Hf(OMe)4, bonded to 3 H and O; its own record has a doubt; its sort is unchecked against measurements", "r²SCAN": 291.67, "HSE06": 291.7, "PBEsol": 291.6}, {"member": "amorphous HfO₂ with 6.7 OH per nm²", "note": "1s of C in Hf(OMe)4, bonded to 3 H and O; its sort is unchecked against measurements", "r²SCAN": 290.65, "HSE06": 290.69, "PBEsol": 290.56}], "agreement": {"margin": 0.1, "all methods": {"on_each_member's_sign": {"agree": 3, "disagree": 0}, "on_each_pair's_order": {"agree": 3, "disagree": 0}}, "HSE06 against r²SCAN": {"on_each_member's_sign": {"agree": 3, "disagree": 0}, "on_each_pair's_order": {"agree": 3, "disagree": 0}, "mean_difference": 0.0333, "mean_absolute_difference_as_percent_of_the_mean_size": 0.0, "mean_absolute_difference_in_changes_between_members_as_percent_of_their_mean_size": 1.0}, "PBEsol against r²SCAN": {"on_each_member's_sign": {"agree": 3, "disagree": 0}, "on_each_pair's_order": {"agree": 3, "disagree": 0}, "mean_difference": -0.0767, "mean_absolute_difference_as_percent_of_the_mean_size": 0.0, "mean_absolute_difference_in_changes_between_members_as_percent_of_their_mean_size": 2.0}}}, {"quantity": "shift from free Hf(OMe)4's C bonded to 3 H and O, in eV", "methods_and_checks": ["Plane-wave PAW DFT in VASP 6.6.1, as the difference of total energies with and without a core hole, corrected on a surface for the hole's periodic images. Each functional takes the same structure, which r²SCAN+rVV10 in our DFT code relaxed, mostly from a learned potential's proposal. Each element's binding energies are tied to one measured line, so the functionals' agreement on their size shows little, and it's their changes between members that test them. The runs have a frozen core, and on our test molecules r²SCAN's 2p shifts of Al, Si, P and S were on average 6 to 7% larger than all-electron PySCF's, by up to 0.6 eV, and some metals' were off by as large a share or more. A small shift whose initial- and final-state parts nearly cancel can be off by a larger one. A member with unlike atoms of an element gives the sort that its note names. Unless the quantity names an element, that atom can be of another element from one member to the next, as the one that binds comes first. Outside metals each face has its own zero, its vacuum level, so a change of binding energy between faces includes that of their potentials, and spectra wouldn't show it as it stands. Members can differ in their site and coverage, and their own records have the known errors."], "members": [{"member": "amorphous Al₂O₃ with 7.2 OH per nm²", "note": "1s of C in Hf(OMe)4, bonded to 3 H and O; counted from free Hf(OMe)4's C bonded to 3 H and O; its own record has a doubt; its sort is unchecked against measurements", "r²SCAN": -0.63, "HSE06": -0.64, "PBEsol": -0.66}, {"member": "amorphous SiO₂ with 4.1 OH per nm²", "note": "1s of C in Hf(OMe)4, bonded to 3 H and O; counted from free Hf(OMe)4's C bonded to 3 H and O; its own record has a doubt; its sort is unchecked against measurements", "r²SCAN": -0.31, "HSE06": -0.31, "PBEsol": -0.34}, {"member": "amorphous HfO₂ with 6.7 OH per nm²", "note": "1s of C in Hf(OMe)4, bonded to 3 H and O; counted from free Hf(OMe)4's C bonded to 3 H and O; its sort is unchecked against measurements", "r²SCAN": -1.32, "HSE06": -1.31, "PBEsol": -1.37}], "agreement": {"margin": 0.1, "all methods": {"on_each_member's_sign": {"agree": 3, "disagree": 0}, "on_each_pair's_order": {"agree": 3, "disagree": 0}}, "HSE06 against r²SCAN": {"on_each_member's_sign": {"agree": 3, "disagree": 0}, "on_each_pair's_order": {"agree": 3, "disagree": 0}, "mean_difference": 0.0, "mean_absolute_difference_as_percent_of_the_mean_size": 0.9, "mean_absolute_difference_in_changes_between_members_as_percent_of_their_mean_size": 2.0}, "PBEsol against r²SCAN": {"on_each_member's_sign": {"agree": 3, "disagree": 0}, "on_each_pair's_order": {"agree": 3, "disagree": 0}, "mean_difference": -0.0367, "mean_absolute_difference_as_percent_of_the_mean_size": 4.9, "mean_absolute_difference_in_changes_between_members_as_percent_of_their_mean_size": 2.0}}}, {"quantity": "shift from the substrate's own line, of a surface atom that the species has changed, in eV", "methods_and_checks": ["Plane-wave PAW DFT in VASP 6.6.1, as the difference of total energies with and without a core hole, corrected on a surface for the hole's periodic images. Each functional takes the same structure, which r²SCAN+rVV10 in our DFT code relaxed, mostly from a learned potential's proposal. Each element's binding energies are tied to one measured line, so the functionals' agreement on their size shows little, and it's their changes between members that test them. The runs have a frozen core, and on our test molecules r²SCAN's 2p shifts of Al, Si, P and S were on average 6 to 7% larger than all-electron PySCF's, by up to 0.6 eV, and some metals' were off by as large a share or more. A small shift whose initial- and final-state parts nearly cancel can be off by a larger one. A member with unlike atoms of an element gives the sort that its note names. Unless the quantity names an element, that atom can be of another element from one member to the next, as the one that binds comes first. Outside metals each face has its own zero, its vacuum level, so a change of binding energy between faces includes that of their potentials, and spectra wouldn't show it as it stands. Members can differ in their site and coverage, and their own records have the known errors."], "members": [{"member": "amorphous Al₂O₃ with 7.2 OH per nm²", "note": "1s of surface O bonded to H and 2 Al, and to Hf of the species; its own record has a doubt; its sort is unchecked against measurements", "r²SCAN": 1.41, "HSE06": 1.45, "PBEsol": 1.36}, {"member": "amorphous SiO₂ with 4.1 OH per nm²", "note": "2p3/2 of surface Si bonded to 4 O, and to O of the species; its own record has a doubt; its sort is unchecked against measurements", "r²SCAN": 0.2, "HSE06": 0.21, "PBEsol": 0.18}, {"member": "amorphous HfO₂ with 6.7 OH per nm²", "note": "1s of surface O bonded to 3 Hf, and to Hf of the species; its sort is unchecked against measurements", "r²SCAN": 0.4, "HSE06": 0.42, "PBEsol": 0.36}], "agreement": {"margin": 0.1, "all methods": {"on_each_member's_sign": {"agree": 3, "disagree": 0}, "on_each_pair's_order": {"agree": 3, "disagree": 0}}, "HSE06 against r²SCAN": {"on_each_member's_sign": {"agree": 3, "disagree": 0}, "on_each_pair's_order": {"agree": 3, "disagree": 0}, "mean_difference": 0.0233, "mean_absolute_difference_as_percent_of_the_mean_size": 3.5, "mean_absolute_difference_in_changes_between_members_as_percent_of_their_mean_size": 2.5}, "PBEsol against r²SCAN": {"on_each_member's_sign": {"agree": 3, "disagree": 0}, "on_each_pair's_order": {"agree": 3, "disagree": 0}, "mean_difference": -0.0367, "mean_absolute_difference_as_percent_of_the_mean_size": 5.5, "mean_absolute_difference_in_changes_between_members_as_percent_of_their_mean_size": 2.5}}}]}